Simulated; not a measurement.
{"formula": "C6H5O3N", "space_group": "P2_1/m", "property": "Bader charges", "method": {"name": "r²SCAN+rVV10, with Bader's analysis of the density", "program": "our DFT code", "known_error": "In our tests on over 100 crystals, our DFT code's and VASP's mean charges of an element differed by 0.01 e in the median, and by about 0.3 e at most, in perchlorates, where our DFT code's match a calculation with all the electrons."}, "notes": ["Sites are numbered by element in the order of the structure's list, and are given only where an element's atoms differ by 0.05 e or more.", "A Bader charge is not an oxidation state: in a salt it's usually smaller, and in an alloy it also counts how the atoms share the space.", "Our own script averages the atoms' charges, and gives any maximum of the density on a bond between two like atoms of a non-metal or metalloid to those atoms.", "The remaining notes are on the crystal's structure and ground state.", "In a crystal of molecules, the gap in r²SCAN+rVV10 was typically 35 to 45% narrower than by G₀W₀ in our tests."], "caution": "The crystal's structure or ground state is in some doubt; see the notes after the results.", "values": {"mean_charges_e": {"C": 0.45, "H": 0.23, "O": -1.04, "N": -0.73}, "charges_of_unlike_sites_e": {"C1": 0.03, "C2": 0.02, "C3": 0.4, "C4": 0.44, "C5": 1.75, "C6": 0.03, "H1": 0.17, "H2": 0.64, "H3": 0.11, "H4": 0.13, "H5": 0.12, "O1": -1.23, "O2": -1.22, "O3": -0.66}, "mean_basin_volumes_Å3": {"C": 9.2, "H": 5.1, "O": 16.5, "N": 9.1}}, "structure": {"cell": {"a": 6.756, "b": 5.844, "c": 7.761, "beta": 112.5}, "sites": [["C", "2e", 0.0231, 0.25, 0.3868], ["C", "2e", 0.0433, 0.25, 0.0873], ["C", "2e", 0.2445, 0.25, 0.47], ["C", "2e", 0.2636, 0.25, 0.1722], ["C", "2e", 0.355, 0.25, 0.6779], ["C", "2e", 0.9195, 0.25, 0.1945], ["H", "2e", 0.3682, 0.25, 0.0963], ["H", "2e", 0.606, 0.25, 0.6276], ["H", "2e", 0.7465, 0.25, 0.1293], ["H", "2e", 0.9355, 0.25, 0.4776], ["H", "2e", 0.9728, 0.25, 0.9367], ["O", "2e", 0.2519, 0.25, 0.7763], ["O", "2e", 0.5662, 0.25, 0.7449], ["O", "2e", 0.5727, 0.25, 0.433], ["N", "2e", 0.3613, 0.25, 0.3596]], "relaxed_in": "r²SCAN+rVV10", "starting_structure": "a measured one from the Crystallography Open Database"}, "ground_state": {"method": "r²SCAN+rVV10", "program": "our DFT code", "energy_above_hull_meV_per_atom": 335, "magnetic_order": "none"}, "notes_on_the_results": {"notes": ["The remaining notes are on the crystal's structure and ground state.", "Another structure of this formula, in space group P-1, made of separate C₆H₅O₃N molecules whose atoms are bonded differently, lies 160 meV per atom below the crystal."]}, "run_times": {"this_property": ["Our DFT code, r²SCAN+rVV10 single point with Bader charges (30 atoms, 144 k-points): 21 s on 16 vCPUs (Intel Xeon)."]}}